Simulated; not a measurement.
{"formula": "PaCl5", "space_group": "C2/c", "property": "dielectric response", "method": {"name": "r²SCAN perturbation theory for the field, and r²SCAN+rVV10 finite displacements for the vibrations, at 0 K", "program": "dft", "known_error": "In our tests against measurements, in r²SCAN, electronic permittivities under 5, in transition metals' compounds, were typically 10% off (4 crystals), and static ones under 20 were 4% off (85, mostly measured at room temperature), but no tested crystal had Pa or a heavier actinide."}, "notes": ["The indices and the reflectance, at normal incidence, hold well below the gap and above the vibrations, and the polarisability is by Clausius and Mossotti's relation. A single permittivity is a mean over directions, and the single index and the reflectance follow from the mean electronic permittivity. The principal indices are listed lowest first, and the birefringence is their spread.", "Tensors have x along a and y in the plane of a and b, and a Born tensor is that of the atom at its site's listed position, with a row for each direction of the field. An element's sites are numbered in the structure's order.", "The listed frequencies are harmonic, at Γ and transverse, with each degenerate set given once. Stability away from Γ wasn't calculated.", "The values leave out spin–orbit coupling.", "The remaining notes are on the crystal's structure and ground state.", "Few compounds of Pa have been made, so a missing competing phase is likelier than usual.", "Where empty 5f levels set the gap, that in r²SCAN+rVV10 can be far narrower than a hybrid functional's, and we haven't tested it against measurement.", "With spin–orbit coupling a gap in r²SCAN+rVV10 is usually too narrow, so it needn't be nearer the real one than the gap without."], "values": {"static_permittivity": 6.92, "electronic_permittivity": 3.41, "ionic_permittivity": 3.51, "refractive_index": 1.85, "principal_refractive_indices": [1.787, 1.796, 1.955], "birefringence": 0.168, "reflectance_below_the_gap": 0.089, "electronic_polarisability_Å3_per_formula_unit": 19.1, "static_permittivity_tensor": [[4.75, 0, -2.3], [0, 4.15, 0], [-2.3, 0, 11.9]], "electronic_permittivity_tensor": [[3.26, 0, -0.14], [0, 3.19, 0], [-0.14, 0, 3.79]], "born_charges_e": [{"site": "Pa", "mean": 5.09, "tensor": [[4.76, 0, -0.43], [0, 4.23, 0], [-0.42, 0, 6.29]]}, {"site": "Cl1", "mean": -0.95, "tensor": [[-0.29, 0, 0.08], [0, -2.0, 0], [0.1, 0, -0.57]]}, {"site": "Cl2", "mean": -1.21, "tensor": [[-0.39, 0.17, 0.66], [0.1, -0.88, -0.39], [0.67, -0.5, -2.36]]}, {"site": "Cl3", "mean": -0.86, "tensor": [[-1.85, 0.02, -0.48], [0, -0.24, -0.02], [-0.51, 0.02, -0.49]]}], "infrared_active_frequencies_cm-1": [37, 42, 80, 104, 106, 114, 118, 118, 183, 204, 218, 277, 320, 346, 354], "permittivity_that_each_adds": [0.0, 0.01, 1.1, 0.04, 0.81, 0.02, 0.0, 0.02, 0.5, 0.48, 0.09, 0.08, 0.09, 0.25, 0.02], "other_optical_frequencies_cm-1": [29, 41, 50, 64, 74, 78, 96, 99, 106, 125, 130, 206, 233, 258, 273, 313, 353, 357], "highest_polar_longitudinal_frequency_cm-1": 383}, "structure": {"cell": {"a": 7.883, "b": 11.307, "c": 8.41, "beta": 106.9}, "sites": [["Pa", "4e", 0, 0.0727, 0.25], ["Cl", "4e", 0, 0.2939, 0.25], ["Cl", "8f", 0.0097, 0.131, 0.9374], ["Cl", "8f", 0.1717, 0.4326, 0.6573]], "relaxed_in": "r²SCAN+rVV10", "starting_structure": "a measured one from the Crystallography Open Database"}, "ground_state": {"method": "r²SCAN+rVV10", "program": "dft", "energy_above_hull_meV_per_atom": 0, "magnetic_order": "none"}, "notes_on_the_results": {"notes": ["Of the 3.51 that the ions add to the mean permittivity, 1.10 comes from the vibration at 80 cm⁻¹ (kinetic energy 76% Cl and 24% Pa), 0.81 from that at 106 cm⁻¹ (94% Cl) and 0.50 from that at 183 cm⁻¹ (89% Cl and 11% Pa). The polar vibrations' mean frequency, weighted by what each adds and taken over inverse squares, is 111 cm⁻¹.", "The lowest optical vibration's kinetic energy is 83% Cl and 17% Pa, and the highest one's 97% Cl.", "The structure's symmetry forbids piezoelectricity."]}, "run_times": {"this_property": ["r²SCAN+rVV10 finite-difference Γ-point phonons with their ground state (12 atoms, 45 k-points): 6.5 min on 16 vCPUs (AMD EPYC).", "r²SCAN DFPT permittivity and Born charges with their ground state (12 atoms, 45 k-points, 96-point k-mesh for the field's response in a reduced basis, 192-point k-mesh for the sum of the electric susceptibility): 2.8 min on 16 vCPUs (AMD EPYC).", "Together these used 2.5 vCPU-hours."]}}